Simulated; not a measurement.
{"formula": "CsHoZnTe3", "space_group": "Cmcm", "property": "the gap and the moments in HISS, a hybrid with two range separations", "method": {"name": "a middle-range hybrid, starting from the crystal as relaxed in r²SCAN+rVV10", "program": "dft", "run_in": "HISS", "in_general": "HISS has exact exchange only at middle range (Lucero et al., 2012). Spin–orbit coupling and zero-point motion are left out. Allowing for those, in our tests it usually beat HSE06 in main-group semiconductors above 1.5 eV (tetrahedral ones mostly within 0.3), copper and silver halides, and wide-gap ionic crystals, though there it stays too narrow. Narrower gaps were too wide, and transition-metal oxides' by up to 3 eV. The DFT code gives the levels and the moments, and our own scripts find the band edges among them.", "caveats": ["The 4f electrons of Ho are held in the core, so these bands lack their levels, some of which may really lie inside a gap.", "Spin–orbit coupling, which is left out, may narrow this gap. In our tests on 257 tellurides, pooled over methods from PBE and r²SCAN to hybrids and G₀W₀, it took 0.2 eV off the gap in the median, and up to 0.6.", "The authors of HISS fitted its three parameters partly to the band gaps of a small set of solids, and this crystal may have been among them.", "Our PAW files hold the 4f electrons of Ho in the core, as those of a trivalent ion, so its 4f moments and levels are left out unless a method treats that shell by name."]}, "notes": ["The DFT code calculated the crystal as relaxed in r²SCAN+rVV10, with no atom moved, in HISS, which has exact exchange only at middle range, on PBE: at most 36%, where two electrons are 0.8 Å apart, and none where they meet or are far apart.", "The 4f electrons of Ho are held in the core, so these bands lack their levels, some of which may really lie inside a gap."], "values": {"band_gap_by_HISS_in_eV": 2.33, "excess_of_the_least_direct_gap_over_the_band_gap_by_HISS_in_eV": 0.04}, "structure": {"cell": {"a": 4.364, "b": 16.744, "c": 11.568}, "sites": [["Cs", "4c", 0, 0.2554, 0.25], ["Ho", "4a", 0, 0, 0], ["Zn", "4c", 0, 0.5402, 0.25], ["Te", "4c", 0, 0.9419, 0.25], ["Te", "8f", 0, 0.3775, 0.5562]], "relaxed_in": "r²SCAN+rVV10", "starting_structure": "a measured one from the Crystallography Open Database"}, "notes_on_the_results": {"notes": ["Band gap (HISS): 2.33 eV, indirect, from Γ to the zone-boundary point k = (0, 1, 0). The least direct gap is 2.37 eV, at Γ. Spin–orbit coupling, which is left out, may narrow this gap. In our tests on 257 tellurides, pooled over methods from PBE and r²SCAN to hybrids and G₀W₀, it took 0.2 eV off the gap in the median, and up to 0.6. r²SCAN+rVV10's own gap is 1.70 eV, and direct. Here k is in the reciprocal axes of the conventional cell."]}, "run_times": {"this_calculation": ["HISS single point with band energies (12 atoms, 24 k-points, bands at 3 k-points): 9.4 min on 16 vCPUs (Intel Xeon)."]}}